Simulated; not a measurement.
{"formula": "Pd4Au5Zn", "space_group": "P4/mmm", "property": "plasma frequency and Fermi velocity", "method": {"name": "r²SCAN", "program": "The DFT code and BoltzTraP2 26.3.1", "known_error": "In our tests on 28 metals, its plasma frequencies missed the measured ones by 13% in the median and were mostly too high, most of all in the magnets Fe and FeSn, at 1.7 and 2.6 times the measured."}, "notes": ["BoltzTraP2 interpolated the bands from 364 irreducible k-points. The sums over the Fermi surface are at 300 K, without spin–orbit coupling. The plasma frequency is Drude's, unscreened. All electrons are taken to have one mean free path λ, which isn't calculated. Correlations that make electrons heavier are left out."], "structure": {"cell": {"a": 2.958, "c": 18.328}, "sites": [["Pd", "2g", 0, 0, 0.1017], ["Pd", "2g", 0, 0, 0.305], ["Au", "1c", 0.5, 0.5, 0], ["Au", "2h", 0.5, 0.5, 0.2031], ["Au", "2h", 0.5, 0.5, 0.4073], ["Zn", "1b", 0, 0, 0.5]], "relaxed_in": "r²SCAN", "starting_structure": "a calculated one from the Alexandria database"}, "values": {"plasma_frequency_eV": 5.93, "rms_fermi_velocity_1e5_m_per_s": 7.27, "resistivity_times_mean_free_path_1e-16_ohm_m2": 11.4, "lowest_plasma_frequency_eV": 5.64, "highest_plasma_frequency_eV": 6.08, "resistivity_times_mean_free_path_along_best_axis_1e-16_ohm_m2": 10.2, "resistivity_times_mean_free_path_along_worst_axis_1e-16_ohm_m2": 15.1}, "ground_state": {"method": "r²SCAN", "program": "dft", "energy_above_hull_meV_per_atom": 80, "magnetic_order": "none"}, "notes_on_the_results": {"notes": ["The plasma frequency is 6.08 eV in the ab plane and 5.64 along c, with a root mean square of 5.93. On their own k-mesh, these sums have 0.41 states per eV and atom at the Fermi level.", "The resistivity times λ is 10.2 × 10⁻¹⁶ Ω m² in the ab plane and 15.1 along c, with a harmonic mean of 11.4."]}, "run_times": {"this_property": ["r²SCAN single point with band energies (10 atoms, 507 k-points, bands at 63 k-points): 26 s on 4 vCPUs (Intel Xeon).", "r²SCAN single point with band energies, 4 runs (10 atoms, 507 k-points): from 11 s (bands at 155 k-points) to 35 s (bands at 320 k-points) on 16 vCPUs (Intel Xeon), summing to 1.7 min.", "BoltzTraP2, band interpolation and Boltzmann transport, 3 runs (10 atoms): from 10 s (14 bands, 63 irreducible k-points) to 17 s (15 bands, 155 irreducible k-points) on 4 vCPUs (Intel Xeon), summing to 43 s.", "Together these used 32 vCPU-minutes."]}}